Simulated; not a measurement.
{"what": "Modifying a surface, as before an etch: added N, on bare InP(110)", "coverage": "4 N atoms in the cell, which is 2.7 per nm², or 2/3 for each (1×1) cell of the unreconstructed face", "series": "The coverage changes, through 2, 4, 6, 12, 18 and 24 in the cell.", "method": "Plane-wave PAW DFT in our DFT code, with a smooth cutoff centred on 570 eV, a Γ-centred 3×3 mesh, a dipole correction, and Gaussian smearing of 0.02 eV, extrapolated to zero. Slabs and gases were relaxed in r²SCAN+rVV10. RPBE, rev-vdW-DF2 and HSE06 are single points on the r²SCAN+rVV10 structures and lattice, and of those only rev-vdW-DF2 has dispersion. The cell keeps the untreated lattice, so a modified layer can be strained. Energies have no zero-point, thermal or spin–orbit terms, and none is a barrier. Each slab's energy had a search for lower electronic states, spin-polarised ones included (a lighter one in HSE06). Each gas is the lowest of a few shapes, in each functional's own lowest spin, which needn't be the measured ground state.", "starting_surface": "In₃₀P₃₀, over 147.0 Å². The slab was cut from the bulk crystal, with 5 atomic layers and a bare, relaxed back. The lowest 2 are held.", "search": "Basin hopping with short anneals, on the learned potentials PET-MAD-XS and PET-MAD-S (1.6), which have no spin, tried 4,258 structures, with the added atoms on the surface, in its bonds and beneath it. From the lowest, 200 more were tried on another learned potential. The surface's own atoms could move, but none was added or lost. A structure didn't count if a molecule had come off, if two like added atoms had bonded, if one lay among the held atoms, or if it stood over 6 Å above the starting top. DFT calculated 20 of them and relaxed 1, with PET-MAD-S choosing the optimiser's steps. The lowest in this cell needn't be the real surface's form, nor one that it can reach.", "known_errors": "This kind's check against measurements passed for structures, and missed for energies and levels. In r²SCAN+rVV10, 25 bond lengths of adatoms on metals, Si and Ge were off by a mean 1.3% (0.03 Å), and the commonest site was right in all 30 layers, though for I on Ni(100) the lowest structure was a rebuilt one, and not the measured overlayer. It overbound H, O, Cl and I on metals by a mean 12% of the bond to the free atom (0.41 eV in 14 cases, against a mark of 8%), and by 28% in the four with a halogen. On those 14, rev-vdW-DF2 erred by 12% and RPBE by 5%. They take the lowest calculated coverage, which can be below the measured one. In r²SCAN+rVV10, eight changes of a work function, ionisation energy or electron affinity were off by a mean 38% (0.51 eV, against a mark of 25%), and 11 of 12 measured signs were right. The largest error was 87% (2.6 eV), for O on diamond, where the search found a rebuilt layer that the real surface needn't have. No binding energy was checked on a semiconductor. Against nine measured enthalpies of reactions among main-group gases, the bare electronic energies were off by a mean 2% (0.16 eV) in r²SCAN+rVV10, 8% in RPBE, 5% in rev-vdW-DF2 and 2% in HSE06. Against four of tungsten's fluorides, which also lack spin–orbit coupling, r²SCAN+rVV10 overbound by a mean 7% (0.9 eV). Removal energies haven't been checked against measurements, and aren't etch rates. They can jump by several eV between coverages, with how well the hole heals. Of about 1,600 whose remaining atoms another calculation also reached, a fifth were over 10% lower with the rest in its lowest known form. RPBE's removal energies can be far below the others'. In one test each on Si, TiN and HfO₂, relaxing the slabs in RPBE at its own volume raised them by 1, 5 and 19% (up to 0.65 eV), which closed under a fifth of that difference. A second search, twice as hard and from another seed, ended over 0.05 eV a cell above or below the first in 3 of 78 plain overlayers, and in 33 of 76 rebuilt layers. Those 33 differed by a median 3% of the mean reaction energy (0.04 eV), and four by over 10%. On the same structures and one k-point, VASP differed from our DFT code by a mean 0.7% in both 173 reaction energies (0.01 eV) and 100 removal energies (0.03 eV). Lower structures can still have been missed. A rebuilt layer's shift of levels depends on the structure that its search ended in, which all the methods share. In 76 such layers a second search moved it by a mean 22% (0.24 eV) in r²SCAN+rVV10, and by up to 2 eV, with a change of sign. It moved 78 plain overlayers' shifts by a mean 4%, and seven of those by 0.05 to 0.5 eV.", "lowest_structure_in_r²SCAN+rVV10": "Back bonds broken in the cell: 7. Added atoms that lie beneath a neighbour: 3. Atoms other than H, N, O, S and halogens that lie over 1.2 Å from the starting places that they best match: 1 In (up to 3.2 Å; 1 lifted by over 1.5 Å, and at most 2.1) and 1 P (up to 1.5 Å). New bonds among the surface's own atoms: 1 In–P.", "reaction_energies_eV (negative is downhill)": [{"reaction": "1/2 N₂(g) → N(surface)", "mean_from_the_starting_surface": {"r²SCAN+rVV10": 0.06, "RPBE": 0.47, "rev-vdW-DF2": 0.1, "HSE06": 0.29}, "methods_on_its_sign": "they agree", "mean_from_2_to_4_in_the_cell": {"r²SCAN+rVV10": -0.48, "RPBE": -0.03, "rev-vdW-DF2": -0.48, "HSE06": -0.26}}, {"reaction": "N(g) → N(surface)", "mean_from_the_starting_surface": {"r²SCAN+rVV10": -4.73, "RPBE": -4.58, "rev-vdW-DF2": -5.05, "HSE06": -4.61}, "methods_on_its_sign": "they agree"}, {"reaction": "NH₃(g) → N(surface) + 3/2 H₂(g)", "mean_from_the_starting_surface": {"r²SCAN+rVV10": 1.06, "RPBE": 1.28, "rev-vdW-DF2": 0.94, "HSE06": 1.4}, "methods_on_its_sign": "they agree"}], "taking_off_an_atom": {"about": "The energy to take one atom of the surface into the gas, alone or with ligands from within 5 Å. PET-MAD-S ranked up to 12 unlike atoms that have enough within that reach, mostly with only their own and the nearest others, and DFT relaxed what the easiest of those left behind. That had no further search, so each value is an upper bound on its reaction's energy in this cell. A lone atom was taken from a modified site. Bonds and moves are net changes, since a like atom can drop into the hole. Only these products were tried.", "from_this_surface": [{"leaves_as": "In(g)", "its_unpaired_electrons_in_r²SCAN+rVV10": 1, "energy_eV": {"r²SCAN+rVV10": 3.96, "RPBE": 3.18, "rev-vdW-DF2": 3.83, "HSE06": 3.68}, "methods_on_the_sign": "they agree", "bonds_cut": {"In–P": 1, "In–N": 1}, "net_bonds_gained_by_the_rest": {"P–P": 1}, "atoms_tried": 4, "largest_move_of_the_rest_Å": 0.61}], "from_the_starting_surface": [{"leaves_as": "In(g)", "its_unpaired_electrons_in_r²SCAN+rVV10": 1, "energy_eV": {"r²SCAN+rVV10": 5.54, "RPBE": 4.17, "rev-vdW-DF2": 4.62, "HSE06": 5.3}, "methods_on_the_sign": "they agree", "bonds_cut": {"In–P": 3}, "net_bonds_gained_by_the_rest": {"P–P": 2, "In–P": -2}, "atoms_tried": 2, "largest_move_of_the_rest_Å": 1.55, "with_the_rest_in_its_lowest_known_form": {"about": "Another calculation reached a lower structure of the remaining atoms, by taking InO off the surface with added O (1 in the cell). Getting there from this one may take several hops, which weren't calculated.", "energy_eV": {"r²SCAN+rVV10": 5.02, "RPBE": 3.9, "rev-vdW-DF2": 4.41, "HSE06": 4.75}}}]}, "the_modified_layer": {"about": "All in r²SCAN+rVV10, as means over each group. For the surface's own atoms, two numbers are the values before and after the modification. Bonds are judged by distance. A back bond joins two of the starting surface's atoms, other than H and terminal groups, and counts as broken once it's 25% longer or another atom has gone into it. ICOHP (more negative for a stronger covalent bond, and not a bond energy) and the bond order ICOBI come from our DFT code's own, still provisional projection, and compare only between bonds of the same elements. Bader's charges are left out where their basins are in doubt. Löwdin's depend on the projection, and show only trends.", "added_atoms": [{"atoms": "3 N, bonded to 2 In and 1 P, with at least one of those over 0.6 Å above it", "height_over_those_Å": 0.25, "Bader_charge_e": -1.84, "Löwdin_charge_e": -0.86, "N–In": {"length_Å": 2.205, "range_Å": [2.1, 2.31], "ICOHP_eV": -3.91, "ICOBI": 0.58}, "N–P": {"length_Å": 1.582, "ICOHP_eV": -11.92, "ICOBI": 1.3}}, {"atoms": "1 N, bonded to 2 P", "height_over_those_Å": -0.02, "Bader_charge_e": -2.11, "Löwdin_charge_e": -0.88, "N–P": {"length_Å": 1.609, "range_Å": [1.58, 1.64], "ICOHP_eV": -10.97, "ICOBI": 1.1}}], "lowest_and_highest_added_atom_over_the_starting_top_Å": [-0.89, 0.67], "mean_distance_to_the_nearest_like_added_atom_Å": {"N": 2.6}, "the_surface's_atoms": [{"atoms": "3 In, bonded to 1 N of the added atoms", "rise_Å": -0.12, "Bader_charge_e": [0.91, 1.14], "change_of_Löwdin_charge_e": 0.21, "back_bonds_an_atom": {"before": 3.7, "kept": 2.7, "broken": 1.0}, "kept_back_bonds": {"to": "P", "length_Å": [2.551, 2.529], "ICOHP_eV": [-4.46, -4.66], "ICOBI": [0.783, 0.811]}}, {"atoms": "1 lifted In, bonded to 1 N of the added atoms", "rise_Å": 2.05, "Bader_charge_e": [0.87, 0.68], "change_of_Löwdin_charge_e": -0.11, "back_bonds_an_atom": {"before": 3.0, "kept": 0.0, "broken": 3.0, "new": {"P": 1.0}}}, {"atoms": "1 In, bonded to 2 N of the added atoms", "rise_Å": 0.18, "Bader_charge_e": [0.87, 1.22], "change_of_Löwdin_charge_e": 0.24, "back_bonds_an_atom": {"before": 3.0, "kept": 2.0, "broken": 1.0}, "kept_back_bonds": {"to": "P", "length_Å": [2.514, 2.535], "ICOHP_eV": [-4.81, -4.66], "ICOBI": [0.883, 0.835]}}, {"atoms": "1 P, bonded to 2 N of the added atoms", "rise_Å": -0.1, "Bader_charge_e": [-0.82, 1.86], "change_of_Löwdin_charge_e": 1.28, "back_bonds_an_atom": {"before": 3.0, "kept": 0.0, "broken": 3.0}}, {"atoms": "1 P, bonded to 3 N of the added atoms", "rise_Å": -0.07, "Bader_charge_e": [-0.82, 3.27], "change_of_Löwdin_charge_e": 1.96, "back_bonds_an_atom": {"before": 3.0, "kept": 0.0, "broken": 3.0}}], "broken_back_bonds_in_the_cell": 7}, "levels_eV": {"about": "The edges are the highest filled and lowest empty levels on the mesh, from the vacuum over the top face. The whole slab's are often states of its untreated back, so the upper half's take only levels with a third or more of their weight above about the starting slab's middle, and can jump by 1 eV or more as a level crosses that share. They are a thin slab's, which may be surface states, and aren't the bulk's ionisation energy or electron affinity.", "edges": {"r²SCAN+rVV10": {"before": {"whole_slab": [-5.41, -4.01], "upper_half": [-5.41, -4.01]}, "after": {"whole_slab": [-5.14, -3.66], "upper_half": [-5.14, -3.66]}}, "HSE06": {"before": {"whole_slab": [-5.6, -3.83], "upper_half": [-5.6, -3.83]}, "after": {"whole_slab": [-5.31, -3.45], "upper_half": [-5.31, -3.45]}}}, "rise_of_the_vacuum_level_over_the_held_atoms'_potential": {"r²SCAN+rVV10": -0.28, "RPBE": -0.29, "rev-vdW-DF2": -0.29, "HSE06": -0.3}}, "other_structures": {"others_that_r²SCAN+rVV10_relaxed_to_within_0.01_to_0.2_eV_a_cell": 0}, "structure": {"about": "Relaxed in r²SCAN+rVV10, in Cartesian Å, and without its 36 deepest atoms.", "cell": [[12.486, 0.0, 0.0], [0.0, 11.772, 0.0], [0.0, 0.0, 28.0]], "added": ["N 6.06 5.58 11.45", "N 8.23 7.29 10.67", "N 10.72 7.20 9.99", "N 5.68 7.64 9.89"], "others": ["In 7.47 3.95 12.18", "P 2.10 7.54 10.86", "P 10.41 1.68 10.78", "P 2.05 1.70 10.77", "P 6.72 6.81 10.71", "P 6.25 1.66 10.71", "P 9.56 6.34 10.68", "In 4.12 6.11 10.31", "In 8.35 0.43 10.13", "In 12.47 0.44 10.11", "In 4.12 0.48 10.09", "In 0.17 6.25 10.01", "P 8.36 4.56 8.68", "In 2.11 8.80 8.58", "In 10.30 2.97 8.53", "P 12.47 10.25 8.53", "In 10.38 8.76 8.52", "P 8.33 10.28 8.51", "In 2.10 2.93 8.50", "In 6.34 3.03 8.49", "P 4.17 4.40 8.44", "P 4.11 10.37 8.43", "P 12.48 4.35 8.42", "In 6.20 8.93 8.32"]}, "run_times": ["r²SCAN+rVV10 relaxation of the starting surface in our DFT code, with other functionals' single points (60 atoms): 1,436 s on 16 vCPUs (AMD EPYC 9755).", "r²SCAN+rVV10 relaxations of a gas in our DFT code, with other functionals' single points, 5 runs (1 to 4 atoms): 29 to 690 s each on 8 vCPUs (AMD EPYC, Intel Xeon).", "relaxations with the treatment undone, on the learned potential PET-MAD-S (1.6): 20 s on 16 vCPUs (AMD EPYC 9755).", "r²SCAN+rVV10 relaxations of the surfaces that products leave behind, in our DFT code, with other functionals' single points, 2 runs (59 to 63 atoms): 3,367 to 4,578 s each on 16 vCPUs (AMD EPYC).", "HSE06 single points in our DFT code, from r²SCAN+rVV10's states (59 atoms): 3,872 s on 32 vCPUs (AMD EPYC 9755).", "basin hopping on the learned potentials PET-MAD-XS and PET-MAD-S (1.6), 2 runs (64 atoms): 555 to 809 s each on 16 vCPUs (AMD EPYC, Intel Xeon).", "random changes to structures, with no calculation: 6 s on 4 vCPUs (Intel Xeon).", "relaxations with a learned potential, and not DFT (64 atoms): 29 s on one shared H100.", "r²SCAN+rVV10 relaxations of a coverage's candidates in our DFT code, with other functionals' single points (64 atoms): 2,146 s on 16 vCPUs (AMD EPYC).", "HSE06 single points in our DFT code, from r²SCAN+rVV10's states (64 atoms): 71 s on one H100."]}